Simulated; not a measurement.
{"formula": "Ba4O3", "space_group": "P-43m", "property": "orbital make-up of the electronic states", "method": {"name": "r²SCAN+rVV10, with Löwdin's projections of the states", "program": "our DFT code", "known_error": "In our tests on 61 crystals, our DFT code and VASP agreed within 0.05 eV on a centre and 1 point on a share nine times in ten, but another choice of orbitals often changes a share by 10 to 60% of itself, and typically moves a centre by 0.1 eV, or by 0.3 for an early metal's d and 0.7 for a metal's p."}, "notes": ["Our DFT code projects the states on free atoms' orbitals, made orthogonal by Löwdin's method, and our own script averages over energy, so counts and shares are approximate.", "A shell's centre is the mean energy of the middle 80% of its filled states, over all its element's atoms, and its marks are the means around their 10% and 90% points. Its count includes its share of the bonds, so a formally empty shell has one too.", "What a shell has below the lowest energy that is counted, as in the 2s bands of N, O and F, is left out, so its count can be short.", "Energies are from the valence-band top, and states are counted down to −12 eV, or −17 for Ba 5p. A shell may have gaps between its marks, so its centre is a mean and needn't be a level. Weight in a distant band can pull a mark far out, and the centre too.", "The shares of the highest filled and the lowest empty state are means over any states that are degenerate with them. Those within 0.3 eV can differ, since a flatter band nearby can outweigh that state.", "The empty d shell of Ba is projected on for the shares, and not for the counts.", "The d shell of Ba is wide enough to take in part of the neighbours' states, so its weight in the filled states can be too high.", "These states are calculated without spin–orbit coupling, which would split Ba 5p."], "caution": "Some of these results are doubtful; see the notes after them.", "structure": {"cell": {"a": 6.029}, "sites": [["Ba", "4e", 0.2673, 0.2673, 0.2673], ["O", "3c", 0, 0.5, 0.5]], "relaxed_in": "r²SCAN+rVV10", "starting_structure": "a calculated one from the Alexandria database"}, "values": {"filled_shells": {"Ba 5p": {"electrons_per_atom": 5.8, "centre_eV": -13.67, "lower_mark_eV": -14.1, "upper_mark_eV": -13.1}, "O 2p": {"electrons_per_atom": 5.3, "centre_eV": -3.53, "lower_mark_eV": -4.0, "upper_mark_eV": -3.0}}, "shares_within_0.3_eV_of_the_valence_band_top_percent": {"Ba 5d": 54, "O 2p": 4, "the rest": 42}, "shares_within_0.3_eV_of_the_conduction_band_bottom_percent": {"Ba 5d": 55, "O 2p": 5, "the rest": 40}, "shares_of_the_highest_filled_state_percent": {"Ba 5d": 60, "O 2p": 3, "the rest": 37}, "shares_of_the_lowest_empty_state_percent": {"Ba 5d": 37, "O 2p": 9, "the rest": 54}}, "ground_state": {"method": "r²SCAN+rVV10", "program": "our DFT code", "energy_above_hull_meV_per_atom": 123, "magnetic_order": "none"}, "notes_on_the_results": {"notes": ["The highest energy at which Ba 5p holds most of the states is −12.83 eV, and the next band begins 8.55 eV above that.", "The rest of the states lies in shells that aren't named, such as most elements' outer s, or in no orbital, as between the atoms. At the valence-band top and conduction-band bottom it is so large that the named shells are a poor description. Most metals' empty p shells aren't projected on, so their neighbours' counts and shares take in part of that weight.", "The remaining notes are on the crystal's structure and ground state.", "Another structure of this formula, one from Alexandria in space group R-3m, lies 79 meV per atom below the crystal.", "In r²SCAN+rVV10, a gap as narrow as this crystal's is often half the real one, or less."]}, "run_times": {"this_property": ["Our DFT code, r²SCAN+rVV10 single point with density of states, 2 runs (7 atoms, 5×5×5 k-mesh, 9×9×9 k-mesh for the density of states): 9 to 10 s each on 16 vCPUs (AMD EPYC).", "Of these, the runs added for the analysis of the shells (methods run: r²SCAN+rVV10) used 2.4 vCPU-minutes.", "Of these, the runs added for the analysis of the band edges (methods run: r²SCAN+rVV10) used 2.7 vCPU-minutes.", "A calculation may also rest on runs that weren't added for it."]}}